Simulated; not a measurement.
{"formula": "LiGaSe2", "space_group": "Pna2_1", "property": "relaxed structure and formation energy", "method": {"name": "r²SCAN", "program": "dft", "known_error": "On compounds other than oxides and halides in our tests, it missed measured formation enthalpies by 0.06 eV per atom and volumes by 1.6% on average. Its competing phases and elements may have used any of our builds. Put on one zero, their energies agreed within 0.13 meV per atom in nine of ten, but about one magnetic run in fifty ended in another state."}, "notes": ["A learned potential took the relaxation's first steps, and DFT finished it. No distortion of lower symmetry was looked for, except any that an order of spins or orbitals brings, so the crystal may be unstable against one.", "The hull is built from a list of measured and predicted phases of these elements, in the same method. Most of those were relaxed by a learned potential and then loosely by DFT, which in a few left the potential's cell as it was.", "A label such as Se1 counts that element's sites, in the structure's order.", "The formation energy is relative to bcc Li, α-Ga and trigonal Se.", "The gap in r²SCAN is typically 20 to 30% too narrow, by our tests."], "structure": {"cell": {"a": 6.878, "b": 8.278, "c": 6.591}, "sites": [["Li", "4a", 0.0875, 0.1218, 0], ["Ga", "4a", 0.0729, 0.626, 0.0032], ["Se", "4a", 0.0662, 0.6184, 0.3704], ["Se", "4a", 0.0937, 0.1346, 0.3871]], "relaxed_in": "r²SCAN", "before_relaxation": {"source": "a measured one from the Crystallography Open Database", "space_group": "Pna2_1", "cell": {"a": 6.832, "b": 8.237, "c": 6.535}, "sites": [["Li", "4a", 0.09, 0.122, 0], ["Ga", "4a", 0.073, 0.6259, 0.0049], ["Se", "4a", 0.0661, 0.6186, 0.3727], ["Se", "4a", 0.0936, 0.1348, 0.3884]]}}, "values": {"formation_energy_eV_per_atom": -1.057, "energy_above_hull_meV_per_atom": 0, "cohesive_energy_eV_per_atom": 3.42, "band_gap_eV": 2.73, "gap_is_direct": true, "least_direct_gap_eV": 2.73, "density_g_per_cm3": 4.15, "volume_Å3_per_atom": 23.45, "magnetic_order": "none", "dimensions_of_bonding": 3, "is_polar": true, "nearest_neighbours_Å": {"Ga–Se": 2.4, "Li–Se": 2.53}, "neighbours": {"Li": "4 Se at 2.53 to 2.57 Å [LiSe₄ tetrahedron, angles 107 to 114°]", "Ga": "4 Se (1 at 2.40, 1 at 2.41 and 2 at 2.42 Å) [GaSe₄ tetrahedron, angles 107 to 113°]", "Se1": "2 Ga at 2.40 and 2.42 Å and 2 Li at 2.53 and 2.54 Å", "Se2": "2 Ga at 2.41 and 2.42 Å and 2 Li at 2.55 and 2.57 Å"}, "shortest_distances_of_other_pairs_Å": {"Li–Ga": 3.92}, "lowest_mixture_of_other_formulas": [{"formula": "Ga2Se3", "space_group": "Cc", "share_of_atoms": 0.625, "formation_energy_eV_per_atom": -0.704, "structure_is_from": "the Materials Project"}, {"formula": "Li2Se", "space_group": "Fm-3m", "share_of_atoms": 0.375, "formation_energy_eV_per_atom": -1.429, "structure_is_from": "the Materials Project"}], "energy_above_that_mixture_meV_per_atom": -81}, "measured": ["Measured at an unlisted temperature: a = 6.832 Å, b = 8.237 Å and c = 6.535 Å (Isaenko et al., Crystal Research and Technology 38, 379, 2003; COD 1531591). The relaxed volume is 2.0% larger. In the measured cell, the relaxed fractional coordinates put every atom within 0.02 Å of its measured place.", "The measured band gap is 3.66 eV, at 80 K, from the optical absorption edge, on a single crystal, taken here to be of the form with space group Pna2_1 (Lavrentyev et al., Optical Materials, 2017).", "A measured gap includes the effects of vibrations and of spin–orbit coupling, which usually narrow it, and an optical one is lower again by the exciton's binding. Where the gap is indirect, a value that isn't said to be direct or indirect may be the lowest direct gap.", "Measured: band gap 3.65 eV (single crystal, 298 K).", "Measured: band gap 3.34 eV (single crystal, 298 K).", "Measured: band gap 3.3 eV (powder, diffuse reflectance).", "Measured: density 4.24 g/cm³ (single crystal, calculated from X-ray cell).", "Measured: volume 22.98 Å³/atom (diffraction)."], "notes_on_the_results": {"notes": ["Through its 4 Se, Li shares corners with 4 Li (Li–Se–Li 104 to 106°) and 8 Ga. Through its 4 Se, Ga shares corners with 8 Li and 4 Ga (Ga–Se–Ga 112 to 113°).", "Another structure of this formula, one built by analogy with a form of LiInSe₂, in space group I-42d, lies 2 meV per atom below the crystal, which counts as a tie, and has nearly the same volume.", "The relaxed crystal is itself among the listed phases, one from the Materials Project, and the Materials Project or the COD lists a sample in its space group.", "No moments survive from a start with parallel spins.", "The band gap is direct, at Γ."]}, "run_times": {"relaxation_and_ground_state": ["r²SCAN single point, 2 runs (16 atoms): 46 s (96 k-points) and 62 s (36 k-points, spin-polarised) on 4 vCPUs (AMD EPYC).", "r²SCAN relaxation (16 atoms, 36 k-points, 4 steps): 9 s on 16 vCPUs (AMD EPYC).", "r²SCAN single point with band energies (16 atoms, 36 k-points, bands at 66 k-points): 13 s on 16 vCPUs (AMD EPYC).", "r²SCAN single point with band energies (16 atoms, 36 k-points, bands at 4 k-points): 30 s on 4 vCPUs (AMD EPYC).", "Together these used 15 vCPU-minutes."]}}